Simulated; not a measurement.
{"reaction": "[Ag(C₃H₄N₂)(H₂O)₂]⁺ + C₃H₄N₂ ⇌ [Ag(C₃H₄N₂)₂]⁺ + 2 H₂O", "what": "Binding of C₃H₄N₂, to give Ag(I) with 2 × imidazole, at a net charge of +1", "ligand": {"name": "imidazole", "as_a_neutral_molecule": "C₃H₄N₂", "SMILES_without_its_movable_protons,_and_with_its_donors_numbered": "c1c[n-:1]c[n:2]1"}, "about": "An equilibrium in water at 25 °C and infinite dilution, of the sort that decides what wet etches, cleans and polishes dissolve and keep in solution. A complex here has one central atom, and is given in its lowest form found, with whatever number of bound waters that has. Ions and ligands are crossed to fill series, so many of these species would really precipitate, polymerise or react further, or form too slowly to be seen, and none of that is considered.", "series": ["Binding of C₃H₄N₂, to give M(I) with 2 × imidazole, at a net charge of +1", "Binding of L, with a charge of 0, to give Ag(I) with 2 × L, at a net charge of +1", "Binding of C₃H₄N₂, to give Ag(I) with n × imidazole, at a net charge of +1"], "method": {"solvent": "There are two models of the water, both inside a continuum. The fuller one gives each solute 12 explicit outer waters, beyond any that are bound to its centre. The other has no outer waters. The continuum has no hydrogen bonds, and hydrates small or highly charged ions too weakly, so without outer waters a reaction that neutralises charge is often too favourable by many powers of ten.", "structures": "The learned potential OrbMol-v2, with a cheap continuum and corrections from DFT, searched the number of bound waters, the donors, the protons' places, the shape and the conformation. The lowest forms were then relaxed in B3LYP-D4 by PySCF, in C-PCM water with SMD's radii, with def2-SVP on H to F, def2-TZVP on heavier atoms (less the main groups' f functions), and diffuse functions on N, chalcogens and halogens. They were ranked by their free energy in ωB97M-V, the main method, less 8 kJ/mol for each bound water, which is our estimate of its gain from outer waters. The lowest was given outer waters, as were any close second and any likely form with one or two more bound waters, which may last only among outer ones. The lowest of those was then taken, by that method and the potential's vibrations, or by DFT's own where those were in doubt. It's used in every method. The model with no outer waters uses the form from which that cluster was begun, which needn't be its own lowest. Except under its clusters, a species is described below as it is with no outer waters.", "outer_waters": "The learned potential searched about 250 arrangements of the outer waters on that form, and B3LYP-D4 relaxed the whole of the likeliest cluster in which the solute keeps its protons and ligands. Its vibrations are from one-sided differences of DFT's forces, less the potential's estimate of their anharmonic error. A solute X has the chemical potential of X(H₂O)₁₂, less that of (H₂O)₁₂ at a twelfth of the liquid's concentration. One minimum so stands for the liquid's many arrangements. Bound waters may come off as it relaxes, which leaves more than 12 outer ones, and those further ones are subtracted at water's own chemical potential. The solute's conformation isn't searched again among the waters, so it may keep an inner hydrogen bond that they would really open. A free ligand, or an ion with only water's ligands, usually has the mean of two or three independent searches. Any CCSD(T) value with outer waters is ωB97M-V's, plus what CCSD(T) changes in the reaction without them, in which each proton is for this counted as H₃O⁺ less H₂O. There is none if a species has another form among the waters.", "free_energies": "All methods share the terms for nuclear motion: a rigid rotor with B3LYP-D4's unscaled harmonic vibrations, from differences of its forces, with Grimme's free-rotor entropy for modes under about 100 cm⁻¹. Small imaginary wavenumbers, which waters' nearly free turns often give, count as real. The terms include the spin's multiplicity and the symmetry number, which for a complex and its clusters is that of its donors on the nearest ideal polyhedron, halved if it's chiral and its ligand isn't. A linear complex has the whole molecule's, if that is larger. Other forms, conformers and orbital degeneracy aren't counted. Solutes are at 1 mol/L, and water is the pure liquid.", "energies": "Final energies are single points by PySCF, in the def2-TZVPD basis with density fitting, in SMD's continuum of water at 25 °C, with SMD18's radii for Br and I and at least 2 Å for each metal. Elements past Kr have def2's scalar-relativistic core potentials, and there is no other relativity, no spin–orbit coupling and no counterpoise correction. The second continuum is C-PCM, with 1.2 times the van der Waals radii (1.32 Å for H, and at least 2.4 Å for metals) and no surface tensions. The values in a vacuum are on the same structures. There most ions with two or more negative charges don't bind their last electrons, which only the basis holds in. CCSD(T) is a composite estimate of its basis limit in a vacuum, with ωB97M-V's solvation energy added: Hartree–Fock in quadruple zeta, MP2's correlation extrapolated from triple and quadruple zeta (both by PySCF), and Psi4's DLPNO-CCSD(T) less its local MP2 in triple zeta, with its normal cut-offs, but for a tight one on pairs and looser ones on triples. The bases are jun-cc-pV(n+d)Z for H, B to F and Al to Cl, cc-pwCVnZ for the d block, and aug-cc-pwCVnZ less its highest diffuse shell for the heavier p block, with core potentials from Cu on. The d block's outer cores and the heavier p block's d shells are correlated, and other cores are frozen. On 14 small reactions of ours, the local approximation was 0.014 eV (0.6% of their mean size) from canonical CCSD(T) on average, and at most 0.04 eV (3%), and bound every complex a little too weakly.", "water": "With outer waters, a water molecule's chemical potential is the step from (H₂O)₁₂ to (H₂O)₁₃, by the means of about 16 searches of each. Without them, it's that of one molecule in the continuum, at 55.34 mol/L.", "properties": "Charges, spins and Wiberg's bond orders are of ωB97M-V's orbitals in SMD, in intrinsic atomic orbitals that are built on the free atoms' Hartree–Fock orbitals. The frontier levels are that calculation's too, where the lowest empty one is often a diffuse state, and the dipole is about the centre of mass.", "tests": "Of 464 species that were searched again with twice the starts, 13 came out over 14 kJ/mol lower with outer waters, which is 2.5 powers of ten in a constant, and 13 as much higher. The largest fall was 25 kJ/mol. Of 925 searches of outer waters on ions that had several, 1 ended over 25 kJ/mol above their middle one, or the lower of two. Such a stray is left out, but wouldn't be noticed in a complex with a ligand, which nearly always has only one. In 189 reactions with no outer waters, ωB97M-V/def2-QZVPPD was 2.9 kJ/mol from the main method on average (4.2% of their free energies' mean size). In 189 reactions with no outer waters, ωB97M-V by Psi4 was 0.9 kJ/mol from the main method on average (1.3% of their free energies' mean size).", "runs": "The runs below include those on rival forms, whose warnings needn't apply to the forms that are used."}, "results": [{"model": "with 12 outer waters", "equation": "[Ag(C₃H₄N₂)(H₂O)₂]⁺ + C₃H₄N₂ ⇌ [Ag(C₃H₄N₂)₂]⁺ + 2 H₂O", "known_error": "Against 553 binding constants that were measured, or follow from measured constants, ωB97M-V's values with 12 outer waters were 2.5 powers of ten off on average (50% of their mean size), with a mean error of +1.8. The other methods' average misses were: PBE0-D3(BJ) 3.3, r²SCAN-D4 2.9, CCSD(T) 2.5 (on 131). Between like-charged cases that differ only in the ion or the ligand, the 2741 changes were off by 67% of their measured mean size, and 92% of the 1754 of a power of ten or more had the right sign. Within one oxidation state, the 2708 changes were off by 67% of their measured mean size, and 92% of the 1736 of a power of ten or more had the right sign. The check of ωB97M-V, whose marks were 2 powers of ten, 50% and 85%, was missed. For the 270 with a ligand that we class, like this one, as binding by one donor, the mean error was +0.3, with a standard deviation of 1.9. For the 8 with this case's charges, the mean error was +0.3, with a standard deviation of 1.5. For the 23 with this ion, the mean error was +0.3, with a standard deviation of 2.7. For the 24 with this ligand, the mean error was +1.0, with a standard deviation of 1.2.", "scatter": "Independent searches of one solute's outer waters scatter by about 6 kJ/mol, which here is a standard deviation of about 1.5 in the value.", "log₁₀ K of binding": {"ωB97M-V": 6.0, "PBE0-D3(BJ)": 6.8, "r²SCAN-D4": 6.1, "CCSD(T)": 7.8}, "agreement": "The 4 methods agree in sign, and span 1.8, or 30% of ωB97M-V's value. They share the structures and the model of the water, whose errors aren't in that spread."}, {"model": "with no outer waters", "equation": "[Ag(C₃H₄N₂)(H₂O)₂]⁺ + C₃H₄N₂ ⇌ [Ag(C₃H₄N₂)₂]⁺ + 2 H₂O", "known_error": "Against 553 binding constants that were measured, or follow from measured constants, ωB97M-V's values with no outer waters were 9.3 powers of ten off on average (185% of their mean size), with a mean error of +9.3. The other methods' average misses were: PBE0-D3(BJ) 10.0, r²SCAN-D4 10.1, LC-ωPBE-D3(BJ) 10.4, CCSD(T) 9.1 (on 188). Between like-charged cases that differ only in the ion or the ligand, the 2741 changes were off by 121% of their measured mean size, and 93% of the 1754 of a power of ten or more had the right sign. Within one oxidation state, the 2708 changes were off by 120% of their measured mean size, and 93% of the 1736 of a power of ten or more had the right sign. The check of ωB97M-V, whose marks were 2 powers of ten, 50% and 85%, was missed. For the 270 with a ligand that we class, like this one, as binding by one donor, the mean error was +6.9, with a standard deviation of 5.1. For the 8 with this case's charges, the mean error was +3.2, with a standard deviation of 1.3. For the 23 with this ion, the mean error was +4.9, with a standard deviation of 3.1. For the 24 with this ligand, the mean error was +1.2, with a standard deviation of 1.1.", "log₁₀ K of binding": {"ωB97M-V": 6.4, "PBE0-D3(BJ)": 7.8, "r²SCAN-D4": 7.4, "LC-ωPBE-D3(BJ)": 8.2, "CCSD(T)": 8.1}, "agreement": "The 5 methods agree in sign, and span 1.8, or 28% of ωB97M-V's value. They share the structures and the model of the water, whose errors aren't in that spread.", "in_another_continuum": {"ωB97M-V in C-PCM": 7.3}}], "free_energy's_parts_kJ_per_mol": {"ωB97M-V energy in a vacuum": -71.4, "ωB97M-V SMD solvation": 33.7, "B3LYP-D4 nuclear motion, with spin and symmetry": 1.3, "total with no outer waters": -36.3, "ωB97M-V change to the model with outer waters": 1.8, "total with 12 outer waters": -34.5}, "species": [{"species": "[Ag(C₃H₄N₂)(H₂O)₂]⁺", "spin": "singlet", "coordination_number": 3, "shape": "T-shaped", "opposite_each_other": ["H₂O and ring N of C₃H₄N₂"], "bonds_to_the_centre": [{"donor": "ring N of C₃H₄N₂", "B3LYP-D4_lengths_Å": [2.122], "ωB97M-V_bond_orders": [0.29]}, {"donor": "H₂O", "B3LYP-D4_lengths_Å": [2.221, 2.661], "ωB97M-V_bond_orders": [0.16, 0.04]}], "ωB97M-V_charges_e": {"Ag": 0.71, "C₃H₄N₂": 0.17, "H₂O, on average": 0.06}, "the_ligands'_movable_protons_are_on": {"ring N": 1}, "most_positive_proton": {"on": "O", "ωB97M-V_charge_e": 0.436, "B3LYP-D4_bond_length_Å": 0.971}, "ωB97M-V_levels_eV": {"highest filled": -9.284, "lowest empty": 0.463}, "ωB97M-V_dipole_D": 4.12, "ωB97M-V_SMD_solvation_energy_kJ_per_mol": -252.7, "CCSD_T1_diagnostic": 0.0121, "B3LYP-D4_zero_point_energy_kJ_per_mol": 315.1, "symmetry_number": 1, "searched": {"relaxations by the learned potential": 528, "constitutions ranked by DFT": 29, "forms that DFT began to relax": 7}, "other_forms": [{"form": "[Ag(C₃H₄N₂)(H₂O)]⁺", "spin": "singlet", "shape": "linear", "donors": {"ring N of C₃H₄N₂": 1, "H₂O": 1}, "the_ligands'_movable_protons_are_on": {"ring N": 1}, "free_energy_above_it_with_no_outer_waters_kJ_per_mol": {"ωB97M-V": -7.9, "PBE0-D3(BJ)": -9.6, "r²SCAN-D4": -6.3, "LC-ωPBE-D3(BJ)": -10.7}}], "forms_compared_with_outer_waters": {"about": "Each is from its own search, and as DFT left it. Their free energies are by ωB97M-V and the learned potential's vibrations, and are unsure by about 10 kJ/mol. ", "forms": [{"form": "[Ag(C₃H₄N₂)(H₂O)₂]⁺", "spin": "singlet", "shape": "T-shaped", "donors": {"ring N of C₃H₄N₂": 1, "H₂O": 2}, "the_ligands'_movable_protons_are_on": {"ring N": 1}, "free_energy_kJ_per_mol": 0}, {"form": "[Ag(C₃H₄N₂)(H₂O)]⁺", "spin": "singlet", "shape": "linear", "donors": {"ring N of C₃H₄N₂": 1, "H₂O": 1}, "the_ligands'_movable_protons_are_on": {"ring N": 1}, "free_energy_kJ_per_mol": 17}]}, "its_clusters_with_outer_waters": [{"hydrogen_bonds_given_to_the_outer_waters": 4, "hydrogen_bonds_taken_from_them": 1, "ωB97M-V_charge_on_them_e": 0.23, "B3LYP-D4_bonds_to_the_centre_Å": {"ring N of C₃H₄N₂": [2.12], "H₂O": [2.171, 2.778]}, "ωB97M-V_chemical_potential_less_that_with_no_outer_waters_kJ_per_mol": 3.8}]}, {"species": "C₃H₄N₂", "spin": "singlet", "the_ligands'_movable_protons_are_on": {"ring N": 1}, "most_positive_proton": {"on": "N", "ωB97M-V_charge_e": 0.364, "B3LYP-D4_bond_length_Å": 1.018}, "ωB97M-V_most_negative_donor's_charge_e": -0.49, "ωB97M-V_levels_eV": {"highest filled": -8.855, "lowest empty": 1.302}, "ωB97M-V_dipole_D": 5.42, "ωB97M-V_SMD_solvation_energy_kJ_per_mol": -39.2, "CCSD_T1_diagnostic": 0.0121, "B3LYP-D4_zero_point_energy_kJ_per_mol": 186.9, "symmetry_number": 1, "searched": {"relaxations by the learned potential": 132, "constitutions ranked by DFT": 1, "forms that DFT began to relax": 1}, "its_clusters_with_outer_waters": [{"hydrogen_bonds_given_to_the_outer_waters": 1, "hydrogen_bonds_taken_from_them": 1, "ωB97M-V_charge_on_them_e": -0.06, "ωB97M-V_chemical_potential_less_that_with_no_outer_waters_kJ_per_mol": 12.3}, {"hydrogen_bonds_given_to_the_outer_waters": 1, "hydrogen_bonds_taken_from_them": 2, "ωB97M-V_charge_on_them_e": -0.07, "ωB97M-V_chemical_potential_less_that_with_no_outer_waters_kJ_per_mol": 14.3}, {"hydrogen_bonds_given_to_the_outer_waters": 1, "hydrogen_bonds_taken_from_them": 2, "ωB97M-V_charge_on_them_e": -0.08, "ωB97M-V_chemical_potential_less_that_with_no_outer_waters_kJ_per_mol": 11.4}]}, {"species": "[Ag(C₃H₄N₂)₂]⁺", "spin": "singlet", "coordination_number": 2, "shape": "linear", "bonds_to_the_centre": [{"donor": "ring N of C₃H₄N₂", "B3LYP-D4_lengths_Å": [2.095, 2.095], "ωB97M-V_bond_orders": [0.29, 0.29]}], "ωB97M-V_charges_e": {"Ag": 0.65, "C₃H₄N₂, on average": 0.17}, "the_ligands'_movable_protons_are_on": {"ring N": 2}, "most_positive_proton": {"on": "N", "ωB97M-V_charge_e": 0.376, "B3LYP-D4_bond_length_Å": 1.019}, "ωB97M-V_levels_eV": {"highest filled": -9.291, "lowest empty": 0.878}, "ωB97M-V_dipole_D": 3.84, "ωB97M-V_SMD_solvation_energy_kJ_per_mol": -196.5, "CCSD_T1_diagnostic": 0.0127, "B3LYP-D4_zero_point_energy_kJ_per_mol": 384.2, "symmetry_number": 2, "searched": {"relaxations by the learned potential": 220, "constitutions ranked by DFT": 8, "forms that DFT began to relax": 9}, "B3LYP-D4_harmonic_wavenumbers_cm⁻¹": "12 34 37 106 147 164 184 202 284 616 618 651 654 681 683 763 765 853 854 893 894 931 932 959 962 1076 1077 1098 1098 1138 1139 1200 1201 1280 1282 1370 1372 1456 1457 1534 1535 1577 1578 3272 3272 3283 3283 3292 3293 3595 3595", "B3LYP-D4_atoms_Å": "Ag 0.000 0.000 0.000; C -2.998 -0.054 3.057; C -2.577 0.119 1.763; N -1.214 -0.119 1.703; C -0.820 -0.429 2.935; N -1.874 -0.398 3.773; H -3.977 0.036 3.521; H -3.153 0.394 0.883; H 0.194 -0.674 3.244; C 1.875 0.438 -3.826; C 0.791 0.477 -2.986; N 1.201 0.124 -1.712; C 2.507 -0.123 -1.779; N 2.941 0.058 -3.042; H 1.980 0.643 -4.887; H -0.242 0.731 -3.208; H 3.149 -0.427 -0.956; H -1.837 -0.597 4.772; H 3.902 -0.068 -3.356", "its_clusters_with_outer_waters": [{"hydrogen_bonds_given_to_the_outer_waters": 2, "hydrogen_bonds_taken_from_them": 0, "ωB97M-V_charge_on_them_e": 0.13, "B3LYP-D4_bonds_to_the_centre_Å": {"ring N of C₃H₄N₂": [2.096, 2.098]}, "ωB97M-V_chemical_potential_less_that_with_no_outer_waters_kJ_per_mol": 0.3}], "the_first_cluster's_B3LYP-D4_atoms_Å": "Ag 0.000 0.000 0.000; C -1.105 -1.226 3.969; C -1.220 -1.357 2.606; N -0.550 -0.309 2.001; C -0.045 0.437 2.982; N -0.361 -0.086 4.178; H -1.479 -1.833 4.788; H -1.731 -2.124 2.029; H 0.547 1.339 2.857; C 1.046 0.996 -4.047; C 0.121 0.647 -3.094; N 0.779 0.433 -1.897; C 2.073 0.652 -2.127; N 2.267 0.991 -3.414; H 0.941 1.239 -5.101; H -0.956 0.537 -3.186; H 2.873 0.576 -1.395; H -0.005 0.306 5.065; H 3.193 1.216 -3.828; O 1.782 2.659 0.951; H 2.164 1.784 1.201; H 1.964 3.251 1.716; O 3.140 1.868 4.148; H 3.119 1.283 3.360; H 2.997 2.768 3.784; O 3.027 0.350 1.754; H 3.779 0.180 1.128; H 2.488 -0.455 1.748; O 5.094 -0.013 0.035; H 5.195 0.764 -0.576; H 4.968 -0.777 -0.547; O 1.336 4.390 -2.678; H 1.292 3.752 -3.405; H 0.681 4.061 -2.013; O 3.385 3.849 -0.891; H 2.763 4.093 -1.617; H 2.814 3.355 -0.248; O 5.379 2.156 -1.588; H 4.657 2.793 -1.345; H 6.226 2.609 -1.366; O 4.199 5.582 1.084; H 3.920 5.066 0.287; H 3.964 6.502 0.886; O -0.291 3.516 -0.639; H 0.382 3.110 -0.042; H -0.860 2.782 -0.915; O 4.910 1.563 -4.200; H 5.036 2.362 -4.735; H 5.168 1.825 -3.278; O 2.617 4.370 2.960; H 3.202 4.894 2.353; H 2.003 5.005 3.358; O 1.249 1.264 6.070; H 1.921 1.509 5.384; H 0.938 2.108 6.430; O 7.794 3.368 -0.978; H 8.044 3.211 -0.054; H 7.764 4.334 -1.059"}], "run_times": ["a search by a learned potential (OrbMol-v2, with a cheap continuum), with single points by B3LYP-D4 in C-PCM water in PySCF, 3 runs (3 to 19 atoms): 18 to 295 s each on 8 vCPUs (AMD EPYC).", "relaxation of the likeliest forms by B3LYP-D4 in C-PCM water, in PySCF, 2 runs (19 to 25 atoms): 548 to 785 s each on 8 vCPUs (AMD EPYC, Intel Xeon).", "a search by a learned potential (OrbMol-v2, with a cheap continuum), with single points and forces by B3LYP-D4 in C-PCM water in PySCF, 2 runs (19 to 22 atoms): 226 to 363 s each on 8 vCPUs (AMD EPYC, Intel Xeon).", "relaxation of the likeliest forms by B3LYP-D4 in C-PCM water, in PySCF, 2 runs (3 to 9 atoms): 17 to 33 s each on 4 vCPUs (AMD EPYC).", "vibrations by B3LYP-D4 in C-PCM water, in PySCF, 3 runs (3 to 13 atoms): 5 to 266 s each on 4 vCPUs (AMD EPYC).", "def2-TZVPD single points in PySCF, in four functionals in SMD water, and in ωB97M-V also in C-PCM and a vacuum, 6 runs (3 to 19 atoms): 11 to 638 s each on 4 vCPUs (AMD EPYC, Intel Xeon).", "vibrations by B3LYP-D4 in C-PCM water, in PySCF, 2 runs (16 to 19 atoms): 177 to 297 s each on 16 vCPUs (AMD EPYC, Intel Xeon).", "a search for forms with more bound waters by a learned potential (OrbMol-v2, with a cheap continuum), with single points by B3LYP-D4 in C-PCM water in PySCF, 2 runs (19 to 25 atoms): 51 to 171 s each on 8 vCPUs (AMD EPYC).", "a search of outer waters by a learned potential (OrbMol-v2, with a cheap continuum), 8 runs (45 to 58 atoms): 482 to 1,168 s each on 32 vCPUs (AMD EPYC, Intel Xeon).", "relaxation with outer waters by B3LYP-D4 in C-PCM water, in PySCF, 8 runs (45 to 58 atoms): 362 to 1,282 s each on 16 vCPUs (AMD EPYC, Intel Xeon).", "def2-TZVPD single points in PySCF, in three functionals in SMD water, 6 runs (45 to 55 atoms): 519 to 1,134 s each on 16 vCPUs (AMD EPYC, Intel Xeon).", "vibrations with outer waters by B3LYP-D4 in C-PCM water, in PySCF, 8 runs (45 to 58 atoms): 1,220 to 2,064 s each on 32 vCPUs (AMD EPYC, Intel Xeon).", "a search by a learned potential (OrbMol-v2, with a cheap continuum), with single points and forces by B3LYP-D4 in C-PCM water in PySCF (25 atoms): 418 s on 16 vCPUs (Intel Xeon).", "def2-TZVPD single points in PySCF, in three functionals in SMD water, 2 runs (55 to 58 atoms): 739 to 851 s each on 32 vCPUs (AMD EPYC)."]}